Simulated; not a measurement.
{"formula": "Cd4TeSeS2", "space_group": "I-42m", "property": "point defect", "of": {"defect": "Cd vacancy"}, "method": {"name": "r²SCAN+rVV10 supercell at one k-point, searched from several starting structures in PBEsol, corrected for its size, and set against HSE06's band edges", "program": "VASP 6.6.1, with our DFT code for the band edges and the permittivity, and pydefect 0.10.1 for the correction", "known_error": "This sort of defect wasn't checked systematically, but donors' levels deeper than 0.1 eV were 0.4 eV from measured ones on average, and anion vacancies' 0.6 eV; formation energies were 0.5 eV off for Schottky and Frenkel pairs, nearly all in halides, and a like calculation of neutral oxygen vacancies was 0.8 eV off."}, "notes": ["Charges from +4 to −2 were calculated, in a supercell of 48 atoms whose images lie 11.4 Å apart. There, at one mean-value k-point, away from Γ, VASP relaxed 34 defect structures with PBEsol, and then, with r²SCAN+rVV10, the best at each charge that the defect held. A relaxation stops, often at its first step in the second functional, once it is predicted to gain under 4 meV more in the first or 8 meV in the second, and that gain is counted. One that runs out of steps may have up to 50 meV left. The size correction (after Kumagai and Oba) uses a static permittivity of 9.8.", "At a charge of 0 or above, the vacancy's holes can bond the anions around it in many ways. So further starting structures brought those anions together, or moved one towards the empty site. The most promising new structures, if any, were also relaxed in r²SCAN+rVV10, and count where it finds them clearly lower. A still lower one isn't ruled out.", "The remaining notes are on the crystal's structure and ground state.", "Without spin–orbit coupling, a narrow gap in r²SCAN+rVV10 of a compound of Sb, Te, Hg or Tl can be too wide as well as too narrow.", "With spin–orbit coupling a gap in r²SCAN+rVV10 is usually too narrow, so it needn't be nearer the real one than the gap without."], "caution": "Some of these results are doubtful; see the notes after them.", "structure": {"cell": {"a": 6.09, "c": 12.104}, "sites": [["Cd", "8i", 0.2392, 0.2392, 0.3644], ["Te", "2a", 0, 0, 0], ["Se", "2b", 0, 0, 0.5], ["S", "4d", 0, 0.5, 0.25]], "relaxed_in": "r²SCAN+rVV10", "starting_structure": "a calculated one from the Alexandria database"}, "values": {"host_band_gap_eV": 1.59, "stable_charges": [2, 0, -1, -2], "transition_levels": [{"charges": "+2/0", "above_valence_band_eV": 0.38, "below_conduction_band_eV": 1.22}, {"charges": "0/-1", "above_valence_band_eV": 0.66, "below_conduction_band_eV": 0.93}, {"charges": "-1/-2", "above_valence_band_eV": 0.92, "below_conduction_band_eV": 0.67}], "formation_energy_with_fermi_level_at_valence_band_top_eV": {"+4": 2.17, "+3": 1.7, "+2": 1.39, "+1": 2.28, "0": 2.14, "-1": 2.8, "-2": 3.73}, "formation_energy_with_fermi_level_in_mid_gap_eV": 2.01, "growth_for_these_energies": {"favours_the_defect": "most", "chemical_potentials_from_elements_at_0_K_eV": {"Cd": -1.03}, "in_equilibrium_with": ["the phases into which the crystal would decompose, in its place", "elemental Te", "solid CdTe from the Materials Project"]}, "opposite_growth": {"chemical_potentials_from_elements_at_0_K_eV": {"Cd": 0.0}, "in_equilibrium_with": ["the phases into which the crystal would decompose, in its place", "elemental Cd"], "adds_to_formation_energy_eV": 1.03}, "unpaired_electrons": {"+2": 0, "0": 0, "-1": 1, "-2": 0}, "capture_of_a_carrier": {"charge_before": -2, "captures": "hole", "zero_phonon_line_eV": 0.92, "relaxation_energy_eV": 0.22, "mean_phonon_energy_meV": 8, "huang_rhys_factor": 28.7, "classical_barrier_to_nonradiative_capture_eV": 0.55, "emission_peak_if_radiative_eV": 0.7, "emission_width_at_300_K_eV": 0.25}}, "ground_state": {"method": "r²SCAN+rVV10", "program": "our DFT code", "energy_above_hull_meV_per_atom": 24, "magnetic_order": "none"}, "notes_on_the_results": {"notes": ["Aligned by the mean electrostatic potential, HSE06's valence-band top lies 0.28 eV below r²SCAN+rVV10's, and its conduction-band bottom 0.24 eV above r²SCAN+rVV10's, whose gap is 1.07 eV with the supercell's settings. These values leave out spin–orbit coupling, which narrows the ground state's gap by 0.14 eV. Unless it is said below, a deep level stays put while those edges move, so its depth changes by that edge's shift.", "The level (+2/0) takes more than one electron at once (negative U), and there the charge +1 lies 0.51 eV higher.", "At a charge of −2, its 2 nearest S (at first 2.56 Å away) move about 0.05 Å inwards, its nearest Se (at first 2.63 Å away) moves about 0.25 Å inwards, and its nearest Te (at first 2.78 Å away) moves about 0.5 Å inwards. At a charge of −1, with one unpaired electron and 69% of the atoms' spin on one Te and one Se, its 2 nearest S (at first 2.56 Å away) move about 0.05 Å inwards, its nearest Se (at first 2.63 Å away) moves about 0.35 Å inwards, and its nearest Te (at first 2.78 Å away) moves about 0.55 Å inwards. At a charge of 0, one Te atom nearby moves 1.0 Å towards the site, and then has 1 Se at 2.62 Å and 2 Cd at 2.87 Å. At a charge of +2, one Te atom nearby moves 3.2 Å, into the empty site, and then has 2 S at 2.67 Å and 1 Se at 2.68 Å.", "At a charge of +4 it or the atoms near it can rearrange, but the best such structure that was found misses being stable by 0.78 eV where it comes nearest: one Te atom nearby moves 2.5 Å, into the empty site, and then has 2 S at 2.41 Å and 1 Se at 2.56 Å.", "These energies put the crystal 24 meV per atom above its competing phases of other formulas, which is within the functional's error, so it is taken as level with them, which narrows the chemical potentials' range or fixes them.", "At a charge of −2 the defect can capture a hole from the valence-band top, which frees 0.92 eV. The atoms then move, by 4.8 amu^½ Å in mass-weighted distance, and give 0.22 eV to phonons, so the emission peaks at 0.70 eV. Of that relaxation, 0.11 eV is the correction for the cell's size, mostly for the ions' polarisation beyond it. The motion and its forces are only those within the cell. By the forces that set off that motion, the phonons' mean energy is 8 meV, and so the Huang–Rhys factor is 29. That makes the band 0.10 eV wide at half its height in the cold, and 0.25 eV at 300 K. The two states' parabolas cross 0.55 eV up, which is the classical barrier to capture without light. Any error in HSE06's gap passes into these energies. Stiff modes rule the phonons' mean energy, so the Huang–Rhys factor is a lower bound. In our tests in GaN, this method's emission peaks were 0.15 to 0.9 eV too low.", "The size correction reaches 2.2 eV, so the energy at a charge of +4 is less sure. At a charge of +2 it has in effect become Te on Cd's site beside a vacancy of Te. No barrier to that change was calculated, so a plain vacancy may persist, with other levels. Only the nearest neighbours are listed, so longer bonds may be left out."]}, "run_times": {"this_property": ["Our DFT code, r²SCAN single point, 2 runs (8 atoms): 6 s (75 k-points) and 24 s (200 k-points) on 4 vCPUs.", "Our DFT code, r²SCAN single point with band energies, 3 runs (8 atoms, 75 k-points): from 10 s (bands at 4 k-points) to 15 s (bands at 3 k-points) on 4 vCPUs (Intel Xeon), summing to 36 s.", "Our DFT code, HSE06 single point (8 atoms, 75 k-points): 44 s on 16 vCPUs (AMD EPYC).", "Our DFT code, r²SCAN DFPT Γ-point phonons, permittivity and Born charges with their ground state (8 atoms, 5×5×5 k-mesh, 8×8×8 k-mesh for the density and further k-points of its own for the field's response): 2.3 min on 16 vCPUs (AMD EPYC).", "pydefect, finite-size charge corrections, 35 runs: 2 to 4 s each on 4 vCPUs, summing to 1.8 min.", "Its runs, timed or not, include those on the perfect crystal, and any on an element, but not those behind its hull of competing phases."]}}